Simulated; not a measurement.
{"formula": "Dy2B4C", "space_group": "Immm", "property": "Seebeck coefficient against doping and temperature", "of": {"carriers": "electrons"}, "method": {"name": "Boltzmann equation at a constant relaxation time, on r²SCAN's bands with spin–orbit coupling", "program": "VASP 6.6.1 and BoltzTraP2 26.3.1", "known_error": "In our tests on six undoped semimetals at 300 K, it had the wrong sign in four, and missed the measured coefficients by 9 to 177 μV/K. In later tests with our DFT code on ScAs and WSi₂, whose bands overlap by over 1 eV, it had the right signs, and missed their small coefficients by up to 7 μV/K. Our only test on a doped crystal whose bands overlap by over 0.1 eV in r²SCAN was Cu₃SbSe₄, which is really a semiconductor, and there it missed measured coefficients by up to 340 μV/K."}, "notes": ["The bands are VASP's, with its own PAW files, since our DFT code can't give spin–orbit coupling with the PAW files that we made to hold 4f in the core. So their gap without the coupling can differ from the ground state's.", "Each mass is that of one parabolic band with as many electrons and the same conductivity or Seebeck coefficient. Those are of the electrons alone, and count the undoped crystal's own among them.", "The values without an axis are for grains of all orientations side by side.", "While one sign of carrier conducts, the coefficient depends on how the relaxation time changes with energy, and not on its length. The second set of values has scattering in proportion to the density of states, which in doped crystals missed measurements by more, nearly always falling short, and sometimes had the wrong sign. Among undoped semimetals it had the measured sign in CoSi, NbP, NbAs, TaAs and ScAs, but on r²SCAN's bands not in Fe₂VAl.", "Doping only moves the Fermi level in the static crystal's bands, which is crude at 10²¹ per cm³. Phonon drag and polarons are left out, and whether the crystal can be so doped or so heated isn't calculated.", "The remaining notes are on the crystal's structure and ground state.", "Dy is calculated as trivalent, with its 4f electrons held in the core, so their moment and levels are left out. Its PAW file is pslibrary's, regenerated with an added f projector that was set by agreement with VASP."], "caution": "Some of these results are doubtful; see the notes after them.", "values": {"net_doping_per_cm3": [1e+18, 1e+19, 1e+20, 1e+21], "seebeck_coefficient_microvolt_per_K": {"300 K": [-4, -4, -4, -3], "600 K": [-7, -7, -7, -5], "900 K": [-9, -9, -9, -6]}, "seebeck_coefficient_with_scattering_by_density_of_states_microvolt_per_K": {"300 K": [-18, -18, -18, -17], "600 K": [-27, -27, -28, -27], "900 K": [-32, -32, -32, -31]}, "seebeck_coefficient_by_axis_microvolt_per_K": {"a": {"300 K": [-5, -5, -5, -4], "600 K": [-8, -8, -8, -6], "900 K": [-9, -9, -9, -7]}, "b": {"300 K": [0, 0, 0, 1], "600 K": [-1, -1, -1, 1], "900 K": [-1, -1, -1, 1]}, "c": {"300 K": [-6, -6, -6, -4], "600 K": [-10, -10, -10, -7], "900 K": [-14, -14, -13, -10]}}, "conductivity_over_relaxation_time_1e18_per_ohm_m_s": {"300 K": [400, 400, 400, 410], "600 K": [400, 400, 400, 410], "900 K": [400, 400, 400, 410]}, "conductivity_over_relaxation_time_by_axis_1e18_per_ohm_m_s": {"a": {"300 K": [490, 490, 490, 510], "600 K": [490, 490, 490, 510], "900 K": [490, 490, 490, 500]}, "b": {"300 K": [290, 290, 290, 290], "600 K": [290, 290, 290, 290], "900 K": [280, 280, 280, 280]}, "c": {"300 K": [430, 430, 430, 440], "600 K": [420, 420, 420, 440], "900 K": [420, 420, 420, 430]}}, "undoped_seebeck_coefficient_microvolt_per_K": {"300 K": -4, "600 K": -7, "900 K": -9}, "undoped_seebeck_coefficient_with_scattering_by_density_of_states_microvolt_per_K": {"300 K": -18, "600 K": -27, "900 K": -32}, "undoped_seebeck_coefficient_by_axis_microvolt_per_K": {"a": {"300 K": -5, "600 K": -8, "900 K": -9}, "b": {"300 K": 0, "600 K": -1, "900 K": -1}, "c": {"300 K": -6, "600 K": -10, "900 K": -14}}, "undoped_conductivity_over_relaxation_time_1e18_per_ohm_m_s": {"300 K": 400, "600 K": 400, "900 K": 400}, "undoped_conductivity_over_relaxation_time_by_axis_1e18_per_ohm_m_s": {"a": {"300 K": 490, "600 K": 490, "900 K": 490}, "b": {"300 K": 290, "600 K": 290, "900 K": 280}, "c": {"300 K": 430, "600 K": 420, "900 K": 420}}, "undoped_carriers_of_each_sign_per_cm3": {"300 K": 2.3e+21, "600 K": 2.4e+21, "900 K": 2.5e+21}, "fermi_level_above_the_conduction_band_bottom_eV": {"300 K": [0.77, 0.77, 0.78, 0.83], "600 K": [0.78, 0.78, 0.78, 0.83], "900 K": [0.78, 0.78, 0.79, 0.84]}, "conductivity_mass_in_electron_masses": {"300 K": [0.3, 0.3, 0.3, 0.33], "600 K": [0.31, 0.31, 0.31, 0.34], "900 K": [0.32, 0.32, 0.32, 0.35]}, "seebeck_mass_in_electron_masses": {"300 K": [0.87, 0.87, 0.86, 0.8], "600 K": [0.85, 0.85, 0.85, 0.8], "900 K": [0.84, 0.84, 0.83, 0.8]}, "highest_power_factor_over_relaxation_time_1e10_W_per_m_K2_s": {"300 K": 0.66, "600 K": 1.9, "900 K": 3.0}, "doping_at_that_power_factor_per_cm3": {"300 K": 1e+17, "600 K": 1e+17, "900 K": 1e+17}, "seebeck_coefficient_at_that_power_factor_microvolt_per_K": {"300 K": -4, "600 K": -7, "900 K": -9}, "overlap_of_these_bands_eV": 1.49}, "structure": {"cell": {"a": 3.274, "b": 6.57, "c": 7.534}, "sites": [["Dy", "4i", 0, 0, 0.234], ["B", "4g", 0, 0.3656, 0], ["B", "4h", 0, 0.2734, 0.5], ["C", "2b", 0, 0.5, 0.5]], "relaxed_in": "r²SCAN", "starting_structure": "a calculated one from the Materials Project"}, "ground_state": {"method": "r²SCAN", "program": "our DFT code", "energy_above_hull_meV_per_atom": 0, "magnetic_order_without_4f_moments": "none"}, "notes_on_the_results": {"notes": ["The undoped crystal's own electrons and holes change the coefficient by 10 μV/K or more up to 10²¹ per cm³ at 300 K, up to 10²¹ at 600 K and up to 10²¹ at 900 K, and the second set's often at heavier doping and lower temperature too. Those values hang on the overlap, and on giving electrons and holes the same relaxation time. r²SCAN can close a real gap.", "The bands have an overlap of 1.49 eV, against an overlap of 1.40 eV without spin–orbit coupling. A narrow gap or an overlap can change much with the method, and these results with it. The 4f electrons of Dy are held in the core. That leaves out their moments, which would scatter the carriers, and their levels, which may lie in the gap and trap them.", "Within 0.3 eV of their bottom, the conduction bands have minima at the zone-boundary point k = (0.5, 0.5, 0.5) (2 valleys) and at the zone-boundary point k = (0, 0, 1) (one valley, 0.20 eV higher). Here k is in the reciprocal axes of the conventional cell. Valleys with a barrier of under 15 meV between them count as one.", "BoltzTraP2 interpolated the bands from 616 k-points that symmetry leaves distinct, and misses further points in and around the overlap by about 11 meV.", "If the real crystal has a gap, even HSE06 may leave it too narrow or closed, since the structure was relaxed without one, which can move the bonds that set it.", "The undoped values hang on the overlap, and the coefficient above all on the assumption that electrons and holes have the same relaxation time.", "The highest power factor is sought among the dopings of 10¹⁷ to 10²¹ per cm³ that give the coefficient the carriers' own sign, and leave the Fermi level within 0.5 eV of the overlap. At 300, 600 and 900 K it is still rising at one of those limits. At 300, 600 and 900 K its coefficient is under 100 μV/K in size, so the carriers' own conduction of heat would leave a poor thermoelectric."]}, "run_times": {"this_property": ["VASP, r²SCAN single point, 2 runs (7 atoms): 19 s (72 k-points, light settings) and 84 s (576 k-points) on 4 vCPUs (AMD EPYC).", "VASP, r²SCAN single point with band energies (7 atoms, 576 k-points, bands at 218 k-points): 2.5 min on 4 vCPUs (Intel Xeon).", "VASP, r²SCAN+SOC single point with band energies, 3 runs (7 atoms, 800 k-points): from 7.7 min (bands at 98 k-points) to 16 min (bands at 262 k-points) on 16 vCPUs (AMD EPYC), summing to 35 min.", "BoltzTraP2, band interpolation and Boltzmann transport (7 atoms, 6 bands, 616 irreducible k-points): 10 s on 4 vCPUs (AMD EPYC).", "BoltzTraP2, band interpolation and search for valleys (7 atoms, 6 bands, 616 irreducible k-points): 7 s on 4 vCPUs (AMD EPYC).", "Together these used 9.7 vCPU-hours."]}}